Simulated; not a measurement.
{"formula": "GdH3", "space_group": "P-3c1", "property": "effective masses", "method": {"name": "r²SCAN without spin–orbit coupling or phonons, as the bare bands' conductivity masses, averaged over each edge's carriers at 300 K", "program": "The DFT code and BoltzTraP2 26.3.1", "known_error": "We have no test on magnets, whose masses depend strongly on the functional."}, "notes": ["A carrier's mass is the harmonic mean over directions.", "The distance to the next band is the least at one k-point, among the states within 0.1 eV of the edge.", "Spin–orbit coupling on its heavy atoms can change the masses markedly.", "The moments are held in their order, which a real crystal may have lost at 300 K. Another order, even of nearly the same energy, can halve or double a heavy mass.", "The remaining notes are on the crystal's structure and ground state.", "r²SCAN can choose the wrong magnetic order, or give one to a crystal that really has none."], "caution": "The crystal's structure or ground state is in some doubt; see the notes after the results.", "values": {"electron_mass_mₑ": 0.49, "electron_masses_by_direction_mₑ": {"in the ab plane": 0.47, "along c": 0.55}, "electron_density_of_states_mass_mₑ": 0.49, "effective_density_of_conduction_states_at_300_K_per_cm3": 8.7e+18, "conduction_bottom_at": "Γ", "distance_to_the_next_conduction_band_of_its_spin_eV": 0.86, "hole_mass_mₑ": 0.45, "hole_masses_by_direction_mₑ": {"in the ab plane": 0.5, "along c": 0.37}, "hole_density_of_states_mass_mₑ": 0.46, "effective_density_of_valence_states_at_300_K_per_cm3": 7.8e+18, "valence_top_at": "Γ", "distance_to_the_next_valence_band_of_its_spin_eV": 1.18}, "structure": {"cell": {"a": 6.432, "c": 6.694}, "sites": [["Gd", "6f", 0.3366, 0, 0.25], ["H", "2a", 0, 0, 0.25], ["H", "4d", "1/3", "2/3", 0.1893], ["H", "12g", 0.0278, 0.3498, 0.908]], "relaxed_in": "r²SCAN", "starting_structure": "a measured one from the Crystallography Open Database"}, "ground_state": {"method": "r²SCAN", "program": "dft", "energy_above_hull_meV_per_atom": 0, "magnetic_order": "antiferromagnetic", "kind_of_order_is_decided_in_this_method": false}, "notes_on_the_results": {"notes": ["The remaining notes are on the crystal's structure and ground state.", "The magnetic order is undecided, since the lowest states are too close to rank with confidence.", "In r²SCAN, a gap as narrow as this crystal's is often half the real one, or less."]}, "run_times": {"this_property": ["r²SCAN single point with band energies, 5 runs (24 atoms, 180 k-points, spin-polarised): from 21 s (bands at 38 k-points) to 45 s (bands at 320 k-points) on 16 vCPUs (AMD EPYC), summing to 2.7 min.", "BoltzTraP2, band interpolation and Boltzmann transport (24 atoms, 4 bands, 165 irreducible k-points): 3 s on 4 vCPUs (AMD EPYC).", "Together these used 43 vCPU-minutes."]}}